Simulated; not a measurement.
{"formula": "YAlSe3", "space_group": "Cmc2_1", "property": "lattice thermal conductivity", "of": {"temperature_K": 600}, "method": {"name": "the phonons' Boltzmann equation with three-phonon, four-phonon and isotope scattering, and wave-like tunnelling between branches, on forces from r²SCAN+rVV10", "program": "The DFT code, phono3py 4.13 and FourPhonon 1.3, with our own scripts for the force constants", "known_error": "In our test of r²SCAN+rVV10 near 300 K on 14 crystals of layers or chains, and none of molecules, it was typically a factor of 1.4 from the measured value, and mostly too high."}, "notes": ["The crystal is taken as perfectly ordered, and any mixing of its elements on one kind of site, as in a solid solution, would usually lower the conductivity, and greatly if their masses differ widely.", "The conductivity is a mean over directions, for the perfect lattice as it is at 0 K, whether or not that survives to this temperature.", "The force constants were fitted to the forces in 142 randomly displaced supercells, with Born charges found by perturbation theory with r²SCAN.", "Across weak bonds the value is the least sure: in three layered crystals, other random supercells moved it by 11 to 24%, and the ratio of the best direction to the worst by up to 37%.", "The strongest bonds set the cubic forces' share, which says little of a loosely held atom.", "The carriers' medians are weighted by the heat that each mode carries, and that of the free path needn't be the product of the other two. These medians follow whichever modes still carry the heat, so more scattering can raise them.", "The carriers' speed along a direction is only its part that way, and the figures that name no direction are of the mean.", "Branches are counted from the lowest at each wavevector.", "The phonons' mesh has 918 wavevectors, and a listed mode's share of the heat is that of all its equivalent wavevectors together. The modes nearest Γ also stand for the longer waves that the mesh misses, so their shares, and those of the lowest frequencies, depend on the mesh. The four-phonon rates are sampled at random, so the lifetime and share of a mode that is scattered mostly that way can be far off.", "Tunnelling between branches is in the conductivity, and is left out of the shares of the heat and of the medians.", "An element's sites are numbered in the order in which the structure lists them.", "Wavevectors q are in the reciprocal axes of the conventional cell. After ≡ comes the shortest equivalent one.", "The remaining notes are on the crystal's structure and ground state.", "The gap in r²SCAN+rVV10 is typically 20 to 30% too narrow, by our tests."], "values": {"conductivity_W_per_m_K": 1.8, "conductivity_by_axis_W_per_m_K": {"a": 3.3, "b": 0.42, "c": 1.9}, "isotopically_pure_conductivity_W_per_m_K": 1.9, "conductivity_in_100_nm_grains_W_per_m_K": 1.4, "conductivity_by_axis_within_one_100_nm_grain_W_per_m_K": {"a": 2.5, "b": 0.28, "c": 1.4}, "frequency_below_which_heat_is_carried_in_100_nm_grains_cm-1": {"50%": 45, "90%": 125}, "percent_of_heat_by_the_lowest_three_branches_in_100_nm_grains": 54, "lattice_thermal_diffusivity_mm2_per_s": 1.2, "isochoric_heat_capacity_MJ_per_m3_K": 1.48, "heat_carriers": {"median_free_path_nm": 24, "median_speed_km_per_s": 2.0, "median_lifetime_ps": 11, "percent_of_heat_capacity_that_carries_half_the_heat": 1.0}, "heat_carriers_along_the_best_direction": {"median_speed_km_per_s": 1.8, "median_lifetime_ps": 8.5, "percent_of_heat_capacity_that_carries_half_the_heat": 1.0}, "heat_carriers_along_the_worst_direction": {"median_speed_km_per_s": 1.1, "median_lifetime_ps": 26, "percent_of_heat_capacity_that_carries_half_the_heat": 0.08}, "frequency_below_which_heat_is_carried_cm-1": {"50%": 34, "90%": 114}, "percent_of_heat_by_frequency_cm-1": {"0 to 20": 19, "20 to 40": 38, "40 to 60": 15, "60 to 80": 6, "80 to 100": 7, "100 to 120": 6, "120 to 140": 2, "140 to 160": 2, "over 160": 4}, "percent_of_heat_by_branch": {"1": 20, "2": 24, "3": 21, "4": 6, "5": 5, "6": 2, "7 to 30": 21}, "modes_that_carry_the_most_heat": [{"branch": 3, "at": "q = (1/17, 0, 0)", "equivalent_wavevectors": 2, "frequency_cm-1": 23, "speed_km_per_s": 4.4, "lifetime_ps": 56, "percent_of_heat": 3.6}, {"branch": 3, "at": "q = (1/17, 1/3, 0)", "equivalent_wavevectors": 4, "frequency_cm-1": 25, "speed_km_per_s": 3.9, "lifetime_ps": 30, "percent_of_heat": 2.9}, {"branch": 2, "at": "q = (1/17, 1/3, 1/9)", "equivalent_wavevectors": 8, "frequency_cm-1": 20, "speed_km_per_s": 2.4, "lifetime_ps": 35, "percent_of_heat": 2.3}, {"branch": 2, "at": "q = (1/17, 0, 0)", "equivalent_wavevectors": 2, "frequency_cm-1": 12, "speed_km_per_s": 2.5, "lifetime_ps": 100, "percent_of_heat": 2.1}, {"branch": 3, "at": "q = (1/17, 1/3, 1/9)", "equivalent_wavevectors": 8, "frequency_cm-1": 32, "speed_km_per_s": 3.5, "lifetime_ps": 15, "percent_of_heat": 2.0}, {"branch": 1, "at": "q = (1/17, 1/3, 0)", "equivalent_wavevectors": 4, "frequency_cm-1": 13, "speed_km_per_s": 2.1, "lifetime_ps": 67, "percent_of_heat": 1.9}, {"branch": 2, "at": "q = (1/17, 0, 1/9)", "equivalent_wavevectors": 4, "frequency_cm-1": 19, "speed_km_per_s": 2.5, "lifetime_ps": 45, "percent_of_heat": 1.9}, {"branch": 2, "at": "q = (0, 0, 1/9)", "equivalent_wavevectors": 2, "frequency_cm-1": 13, "speed_km_per_s": 2.3, "lifetime_ps": 85, "percent_of_heat": 1.8}], "heat_capacity_weighted_anharmonic_linewidth_percent_of_frequency": 3.4, "cubic_forces_at_classical_thermal_displacements_percent_of_harmonic": 27, "four_phonon_percent_of_heat_carrying_phonons_scattering": 16, "tunnelling_percent_of_conductivity": 7}, "structure": {"cell": {"a": 3.997, "b": 20.787, "c": 6.602}, "sites": [["Y", "4a", 0, 0.1655, 0], ["Al", "4a", 0, 0.3886, 0.0721], ["Se", "4a", 0, 0.061, 0.7125], ["Se", "4a", 0, 0.283, 0.231], ["Se", "4a", 0, 0.3963, 0.718]], "relaxed_in": "r²SCAN+rVV10", "starting_structure": "a calculated one from the Alexandria database"}, "ground_state": {"method": "r²SCAN+rVV10", "program": "dft", "energy_above_hull_meV_per_atom": 24, "magnetic_order": "none"}, "notes_on_the_results": {"notes": ["The conductivity would be 22% higher without four-phonon scattering, and 3% lower in the relaxation-time approximation.", "Our own correction for the longest sound waves, which phono3py's mesh samples poorly, gives 11% of the conductivity.", "The grains' walls are taken to scatter every phonon. The conductivity in grains includes 0.12 W/(m K) of tunnelling, which was calculated again with the walls' scattering added to the modes' widths. The values by axis within one grain include tunnelling.", "Tunnelling isn't calculated again for the mean values without four-phonon scattering and with one isotope of each element, but is held at 0.12 W/(m K).", "By the fitted force constants, the lowest optical mode at Γ is 31 cm⁻¹, moving the atoms mostly along a, with 65% of its kinetic energy on Se (23% on Se3 and 23% on Se2) and 28% on Y; and the lowest mode of the waves that double the cell, at the zone-boundary point q = (1, 0, 0) ≡ (0, 1, 0), is 12 cm⁻¹, moving the atoms mostly along c, with 66% of its kinetic energy on Se (24% on Se2 and 22% on Se3) and 26% on Y. Under 40 cm⁻¹ the fit can be off by tens of cm⁻¹, and can hide a weak instability. A mode can be low because its atoms are heavy, so these shares needn't show which atom is held most loosely.", "A separate calculation of its harmonic spectrum, by frozen waves, found no imaginary mode at its own wavevectors.", "The remaining notes are on the crystal's structure and ground state.", "The crystal's relaxation began in space group Cm with 10 atoms in the primitive cell, and ended within 0.03 Å of the higher symmetry of space group Cmc2_1."]}, "run_times": {"this_property": ["Drawing of randomly displaced supercells: 1 s on 4 vCPUs (AMD EPYC).", "r²SCAN+rVV10 single point, 146 runs: from 5 s (30 atoms, 8 k-points) to 38 s (50 atoms, 24 k-points) on 16 vCPUs, summing to 30 min.", "r²SCAN DFPT permittivity and Born charges with their ground state (10 atoms, 60 k-points, 512-point k-mesh for the field's response in a reduced basis): 4.3 min on 16 vCPUs (AMD EPYC).", "phono3py and FourPhonon, phonon Boltzmann transport with three-phonon scattering and randomly sampled four-phonon processes, after a fit of force constants to given forces (10 atoms, 918 three-phonon q-points): 5.2 min on 16 vCPUs (AMD EPYC).", "Together these used 11 vCPU-hours."]}}